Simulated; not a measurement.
{"formula": "C4H4ClNOS", "space_group": "P2_1/c", "property": "effective masses", "method": {"name": "r²SCAN+rVV10 without spin–orbit coupling or phonons, as the bare bands' conductivity masses, averaged over each edge's carriers at 300 K", "program": "The DFT code and BoltzTraP2 26.3.1"}, "notes": ["A carrier's mass is the harmonic mean over directions.", "The distance to the next band is the least at one k-point, among the states within 0.1 eV of the edge.", "Values are capped at 50 mₑ. A heavier mass is only rough, and the interpolation's noise can make it far too light.", "Coordinates of k are in the reciprocal axes of the conventional cell.", "The remaining notes are on the crystal's structure and ground state.", "In a crystal of molecules, the gap in r²SCAN+rVV10 was typically 35 to 45% narrower than by G₀W₀ in our tests."], "values": {"electron_mass_mₑ": 4.1, "electron_masses_by_direction_mₑ": {"at 19° from [10−1]": 1.8, "at 2° from [101]": 8.5, "along b": 18}, "electron_density_of_states_mass_mₑ": 6.9, "effective_density_of_conduction_states_at_300_K_per_cm3": 4.5e+20, "conduction_bottom_at": "near k = (0.36, 0.08, −0.49)", "distance_to_the_next_conduction_band_eV": 0.0, "hole_mass_mₑ": 7.6, "hole_masses_by_direction_mₑ": {"along c": 4.5, "along b": 6.0, "normal to the bc plane": "over 50"}, "hole_density_of_states_mass_mₑ": 7.6, "effective_density_of_valence_states_at_300_K_per_cm3": 5.3e+20, "valence_top_at": "zone-boundary point k = (0.5, 0, 0)", "distance_to_the_next_valence_band_eV": 0.0}, "structure": {"cell": {"a": 7.984, "b": 13.686, "c": 5.65, "beta": 108.02}, "sites": [["C", "4e", 0.0863, 0.0997, 0.3193], ["C", "4e", 0.0976, 0.5731, 0.2798], ["C", "4e", 0.1915, 0.6034, 0.1314], ["C", "4e", 0.2865, 0.1728, 0.7137], ["H", "4e", 0.1494, 0.5319, 0.4507], ["H", "4e", 0.2992, 0.138, 0.8919], ["H", "4e", 0.3069, 0.2514, 0.7383], ["H", "4e", 0.3827, 0.142, 0.6339], ["O", "4e", 0.2077, 0.0821, 0.2327], ["N", "4e", 0.1134, 0.1517, 0.5394], ["S", "4e", 0.0681, 0.6644, 0.8695], ["Cl", "4e", 0.4111, 0.5899, 0.1767]], "relaxed_in": "r²SCAN+rVV10", "starting_structure": "a measured one from the Crystallography Open Database"}, "ground_state": {"method": "r²SCAN+rVV10", "program": "dft", "energy_above_hull_meV_per_atom": 354, "magnetic_order": "none"}, "notes_on_the_results": {"notes": ["Holes, whose edge lies at the zone-boundary point k = (0.5, 0, 0): 4.54 mₑ along c, 5.99 along b and 150 normal to the bc plane, with a harmonic mean of 7.62. Their density-of-states mass, with all bands and valleys, is 7.63 mₑ. At the edge's own wavevector, the next band lies 0.12 eV lower. Among the states within 0.1 eV of the edge, that vertical distance falls to zero."], "on_the_method": {"known_error": "We have no test on crystals of molecules or on bands as narrow as its electrons' and holes', whose masses depend strongly on the functional, and whose real carriers often hop as small polarons."}}, "run_times": {"this_property": ["r²SCAN+rVV10 single point with band energies, 7 runs (48 atoms, 24 k-points): from 8 s (bands at 2 k-points) to 52 s (bands at 247 k-points) on 16 vCPUs (AMD EPYC), summing to 3.6 min.", "BoltzTraP2, band interpolation and Boltzmann transport (48 atoms, 10 bands, 536 irreducible k-points): 11 s on 4 vCPUs (AMD EPYC).", "Together these used 58 vCPU-minutes."]}}